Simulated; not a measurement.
{"formula": "VSe3", "space_group": "P2_1/m", "property": "altermagnetism and spin splitting", "method": {"name": "r²SCAN+rVV10", "program": "dft", "known_error": "Its classing of a given order agreed with a second analysis for all 137 antiferromagnets in our tests, so it is as sure as the calculated order and structure."}, "notes": ["These values belong to the calculated collinear order, which may well not be the real one, and another order would have others.", "In the calculated order, spins are opposed in half of the V–V pairs at 3.53 Å and in 1/4 at 4.22 Å. The real crystal's pattern can be another.", "The remaining notes are on the crystal's structure and ground state.", "A non-collinear magnetic order, of which none was calculated, may be lower.", "r²SCAN+rVV10 can choose the wrong magnetic order, or give one to a crystal that really has none."], "caution": "The crystal's structure or ground state is in some doubt; see the notes after the results.", "structure": {"cell": {"a": 5.214, "b": 3.531, "c": 9.288, "beta": 97.74}, "sites": [["V", "2e", 0.2852, 0.25, 0.1535], ["Se", "2e", -0.1162, 0.25, 0.6722], ["Se", "2e", 0.4506, 0.25, 0.6851], ["Se", "2e", 0.7626, 0.25, 0.0445]], "relaxed_in": "r²SCAN+rVV10", "starting_structure": "a calculated one from the Alexandria database"}, "values": {"is_altermagnet": false, "largest_spin_moment_within_a_sphere_μB": 1.36}, "ground_state": {"method": "r²SCAN+rVV10", "program": "dft", "energy_above_hull_meV_per_atom": 50, "magnetic_order": "antiferromagnetic"}, "notes_on_the_results": {"notes": ["It isn't an altermagnet, since a translation takes one spin's atoms to the other's, which makes the two spins' bands the same at every k-point. None of the orders that were searched is one.", "The remaining notes are on the crystal's structure and ground state.", "The crystal's relaxation moved far from the starting structure.", "In its magnetic order, a distortion shifts atoms by up to 0.03 Å, which is averaged out in the structure that is given.", "Calculated moments can open a gap as narrow as this crystal's in one that is really a metal, as r²SCAN's do in TaSe₂, though a real gap may also be wider."]}}